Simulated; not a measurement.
{"formula": "KTlAgCl4", "space_group": "Cmcm", "property": "optical response and colour of a metal", "method": {"name": "r²SCAN+rVV10", "program": "dft", "known_error": "In our tests on 21 metals, its reflectance near 633 nm missed the measured one by 4 percentage points in the median, but by 19 to 28 in copper, TiN and AuAl₂, and in an earlier test by 38 in VN."}, "notes": ["The spectrum is that of independent particles, without local fields or spin–orbit coupling. The free electrons' damping isn't calculated, but taken as 0.1 eV. The transitions between bands are smeared by 0.1 eV, and their lifetimes, which would smooth peaks and dips, are left out.", "A reflectance is a flat surface's at normal incidence, and the colour is that of its mirror reflection in daylight. They and ε are means over polarisations. The film is free-standing and has that mean ε, and the sunlight is AM1.5G. The sphere is far smaller than the wavelength, and a value for a range is a mean over photon energy. The dip is the lowest clear local minimum from 390 to 750 nm, and its place is only rough.", "The lowest plasmon is taken as the first energy at which ε₁ rises through zero with an ε₂ under 2, or under 5 if that zero is sharp. The strongest peak of energy loss can lie far higher."], "structure": {"cell": {"a": 6.998, "b": 15.757, "c": 7.013}, "sites": [["K", "4c", 0, 0.1115, 0.25], ["Tl", "4c", 0, 0.3947, 0.25], ["Ag", "4c", 0, 0.7513, 0.25], ["Cl", "4c", 0, 0.5844, 0.25], ["Cl", "4c", 0, 0.9174, 0.25], ["Cl", "8d", 0.25, 0.25, 0]], "relaxed_in": "r²SCAN+rVV10", "starting_structure": "a calculated one from the Alexandria database"}, "values": {"unscreened_plasma_energy_of_free_electrons_eV": 1.81, "least_unscreened_plasma_energy_over_polarisations_eV": 0.4, "polarisation_of_plasmon_and_onset": "along c", "lowest_plasmon_eV": 1.71, "interband_onset_eV": null, "width_of_clear_window_above_plasmon_eV": 3.18, "reflectance_percent": {"450 nm": 6, "550 nm": 3, "633 nm": 9, "650 nm": 8}, "permittivity_at_633_nm": {"ε1": 1.4, "ε2": 1.8}, "dip_in_reflectance": {"wavelength_nm": 540, "reflectance_percent": 3}, "interband_ε2": {"0.5 eV": 13, "0.75 eV": 11, "1 eV": 6.3, "1.25 eV": 1.9, "1.5 eV": 1.4, "2 eV": 1.7, "3 eV": 0.62, "5 eV": 1.8}, "colour_CIELAB": {"L*": 26, "a*": 18, "b*": -5, "C*": 19}, "sunlight_absorbed_by_an_opaque_piece_percent": 70, "daylight_through_a_10_nm_film_percent": 91, "width_of_hyperbolic_range_eV": 0.21, "absorption_of_a_small_sphere_in_water_um2_per_um3": {"400 to 700 nm": 6.5, "700 to 1350 nm": 26}, "mean_interband_ε2_from_800_to_2500_nm": 6.4}, "ground_state": {"method": "r²SCAN+rVV10", "program": "dft", "energy_above_hull_meV_per_atom": 67, "magnetic_order": "none"}, "notes_on_the_results": {"notes": ["The free electrons' plasma energy is 1.81 eV (2.1 along a, 0.4 along b and 2.3 along c). The plasmon is given for light polarised along c, where the crystal conducts best. With the transitions between bands, the lowest plasmon lies at 1.71 eV, where that polarisation's ε₁ rises through zero and ε₂, with the free electrons' part, is 0.34. By axis, the lowest plasmons are: 1.68 eV along a, none under 8 eV (a zero at 1.21 eV is too damped) along b and 1.71 eV along c.", "Up to 8 eV, the mean ε₂ of the transitions between bands has local peaks of 14 at 0.6 eV, 1.7 at 2.0 eV, 0.72 at 2.7 eV and 4.6 at 5.7 eV. For light polarised along c, the ε₂ of the transitions between bands is already over 1 at 0.3 eV, the lowest energy that is looked at, so no onset is given. But it falls under 1 higher up. Counting only energies below 5 eV, it stays there longest from 1.29 eV, and that stretch ends at 4.89 eV. It stays under 1 from the plasmon up to 4.89 eV, which is a clear window of 3.18 eV.", "At 633 nm, by axis, ε is 1.4 + 0.74i along a, 1.7 + 3.8i along b and 1.3 + 0.78i along c. Depending on the polarisation, it reflects 3% along a, 20% along b and 3% along c, a contrast of 18 points by the unrounded values.", "Between 0.5 and 5 eV, a small sphere of it in water absorbs with its most prominent peak at 1.29 eV, where its cross-section for each volume is 87 μm² per μm³ and ε is −3.3 + 0.96i for the polarisation that absorbs most. The sphere's plasmon needs ε₁ near −3.5 and a small ε₂.", "From 0.76 eV to 0.97 eV the crystal is hyperbolic: ε₁ is negative for one polarisation and positive for another, and in both larger in size than ε₂. The loss matters least at 0.90 eV, where ε is −13 + 6.4i along a, 13 + 5.9i along b and −12 + 6.2i along c. Its lower end is set by the negative ε₁, and just beyond it ε is −16 + 17i along a. Its upper end is set by the positive ε₁, and just beyond it ε is 10 + 11i along b."]}, "run_times": {"this_property": ["r²SCAN+rVV10 single point with independent-particle optics (14 atoms, 160 k-points, 80-point k-mesh for the optics, 176 bands, k·p interpolation between the k-points): 61 s on 16 vCPUs (Intel Xeon)."]}}